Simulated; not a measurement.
{"formula": "Na2ZnSi", "space_group": "Cmcm", "property": "optical response and colour of a metal", "method": {"name": "r²SCAN", "program": "dft", "known_error": "In our tests on 21 metals, its reflectance near 633 nm missed the measured one by 4 percentage points in the median, but by 19 to 28 in copper, TiN and AuAl₂, and in an earlier test by 38 in VN."}, "notes": ["The spectrum is that of independent particles, without local fields or spin–orbit coupling. The free electrons' damping isn't calculated, but taken as 0.1 eV. The transitions between bands are smeared by 0.1 eV, and their lifetimes, which would smooth peaks and dips, are left out.", "A reflectance is a flat surface's at normal incidence, and the colour is that of its mirror reflection in daylight. They and ε are means over polarisations. The film is free-standing and has that mean ε, and the sunlight is AM1.5G. The sphere is far smaller than the wavelength, and a value for a range is a mean over photon energy."], "caution": "Some of these results are doubtful; see the notes after them.", "structure": {"cell": {"a": 9.115, "b": 7.318, "c": 5.415}, "sites": [["Na", "8g", 0.1736, 0.3587, 0.25], ["Zn", "4a", 0, 0, 0], ["Si", "4c", 0, 0.7377, 0.25]], "relaxed_in": "r²SCAN", "starting_structure": "a calculated one, made by putting other elements into a structure from the Materials Project or the Crystallography Open Database and relaxing it with the learned potential PET-OMat"}, "values": {"unscreened_plasma_energy_of_free_electrons_eV": null, "polarisation_of_plasmon_and_onset": "none, as they are those of the mean ε", "lowest_plasmon_eV": null, "interband_onset_eV": 0.39, "reflectance_percent": {"450 nm": 51, "550 nm": 50, "633 nm": 45, "650 nm": 44}, "permittivity_at_633_nm": {"ε1": 19, "ε2": 13}, "interband_ε2": {"0.5 eV": 1.2, "0.75 eV": 1.6, "1 eV": 2.7, "1.25 eV": 2.9, "1.5 eV": 8.7, "2 eV": 14, "3 eV": 16, "5 eV": 4.8}, "colour_CIELAB": {"L*": 76, "a*": -3, "b*": -2, "C*": 4}, "sunlight_absorbed_by_an_opaque_piece_percent": 57, "daylight_through_a_10_nm_film_percent": 20, "width_of_hyperbolic_range_eV": 0.0, "absorption_of_a_small_sphere_in_water_um2_per_um3": {"400 to 700 nm": 10, "700 to 1350 nm": 1.5}, "mean_interband_ε2_from_800_to_2500_nm": 3.3}, "ground_state": {"method": "r²SCAN", "program": "dft", "energy_above_hull_meV_per_atom": 0, "magnetic_order": "none"}, "notes_on_the_results": {"notes": ["In this method it is a semimetal, whose few free carriers depend on how the Fermi level is smeared. Their plasma energy comes out about 0.7 eV (0.6 along a, 0.4 along b and 0.9 along c), which is too rough to count as a value, and the plasmon gets none either.", "Up to 8 eV, the mean ε₂ of the transitions between bands has a local peak of 24 at 2.4 eV. It first reaches 1 at 0.39 eV.", "At 633 nm, by axis, ε is 16 + 4.0i along a, 19 + 17i along b and 23 + 18i along c. Depending on the polarisation, it reflects 37% along a, 48% along b and 49% along c, a contrast of 12 points.", "The absorption of a small sphere of it in water has no strong, clear peak between 0.5 and 5 eV, but rises to 100 μm² per μm³ by 5 eV. The sphere's plasmon needs ε₁ near −3.5 and a small ε₂.", "From 2.48 eV to 5.41 eV, ε₁ is negative for one polarisation and positive for another. But to count as hyperbolic it has to be larger in size than ε₂ in both, and no such range is 0.05 eV wide. Within that stretch it comes nearest at 3.60 eV, where ε is 3.2 + 6.9i along a, −8.2 + 13i along b and −6.3 + 9.3i along c.", "The remaining notes are on the crystal's structure and ground state.", "The ground state's bands, in r²SCAN, touch or overlap only slightly, and that functional can close a real gap."]}, "run_times": {"this_property": ["r²SCAN single point with independent-particle optics (8 atoms, 336 k-points, 168-point k-mesh for the optics, 86 bands, k·p interpolation between the k-points): 57 s on 4 vCPUs (Intel Xeon)."]}}